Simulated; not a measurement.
{"formula": "Na6Ca3P4S16", "space_group": "R3m", "property": "electric field gradients and quadrupole couplings", "method": {"name": "r²SCAN", "program": "dft", "known_error": "In our tests on 74 crystals, 83 quadrupole couplings of various elements lay typically 10% from the measured ones, and within 25% four times in five, though small ones can be far off."}, "notes": ["The gradients are for atoms at rest. Vzz is the tensor's principal value of largest size. A coupling is the size of eQVzz/h, for the isotope's tabulated quadrupole moment Q (Stone, IAEA, INDC(NDS)-0833, 2021). A site's number counts its element's sites in the structure's order.", "The remaining notes are on the crystal's structure and ground state.", "The gap in r²SCAN is typically 20 to 30% too narrow, by our tests."], "caution": "Some of these results are doubtful; see the notes after them.", "structure": {"cell": {"a": 19.101, "c": 6.055}, "sites": [["Na", "18c", 0.0222, 0.2394, 0], ["Ca", "9b", 0.2489, 0.7511, 0.1278], ["P", "3a", 0, 0, 0.8534], ["P", "9b", 0.1608, 0.8392, 0.4354], ["S", "3a", 0, 0, 0.5092], ["S", "9b", 0.0995, 0.9005, 0.3703], ["S", "9b", 0.1722, 0.8278, 0.7689], ["S", "9b", 0.2738, 0.7262, 0.6126], ["S", "18c", 0.0995, 0.3717, 0.2894]], "relaxed_in": "r²SCAN", "starting_structure": "a guess, made by putting other elements into another crystal's structure, and relaxing or resizing it with learned potentials"}, "values": {"sites": {"Na": {"Vzz_1e21_V_per_m2": -0.77, "asymmetry": 0.73, "Vzz_axis": "at 21° to its shortest bond (to S)", "isotope": "23Na", "quadrupole_coupling_size_MHz": 1.92, "highest_NQR_line_MHz": 1.04}, "Ca": {"Vzz_1e21_V_per_m2": -2.83, "asymmetry": 0.83, "isotope": "43Ca", "quadrupole_coupling_size_MHz": 2.79, "highest_NQR_line_MHz": 0.553}, "P1": {"Vzz_1e21_V_per_m2": 1.79, "asymmetry": 0.0}, "P2": {"Vzz_1e21_V_per_m2": 0.52, "asymmetry": 0.63}, "S1": {"Vzz_1e21_V_per_m2": 18.7, "asymmetry": 0.0, "isotope": "33S", "quadrupole_coupling_size_MHz": 31.4, "highest_NQR_line_MHz": 15.7}, "S2": {"Vzz_1e21_V_per_m2": 18.9, "asymmetry": 0.11, "isotope": "33S", "quadrupole_coupling_size_MHz": 31.7, "highest_NQR_line_MHz": 15.9}, "S3": {"Vzz_1e21_V_per_m2": 19.2, "asymmetry": 0.11, "isotope": "33S", "quadrupole_coupling_size_MHz": 32.2, "highest_NQR_line_MHz": 16.1}, "S4": {"Vzz_1e21_V_per_m2": 19.2, "asymmetry": 0.19, "isotope": "33S", "quadrupole_coupling_size_MHz": 32.2, "highest_NQR_line_MHz": 16.2}, "S5": {"Vzz_1e21_V_per_m2": 19.2, "asymmetry": 0.1, "isotope": "33S", "quadrupole_coupling_size_MHz": 32.3, "highest_NQR_line_MHz": 16.2}}}, "ground_state": {"method": "r²SCAN", "program": "dft", "energy_above_hull_meV_per_atom": 0, "magnetic_order": "none"}, "notes_on_the_results": {"notes": ["Where the asymmetry is near 1, Vzz's sign and axis say little."]}, "run_times": {"this_property": ["r²SCAN single point with electric field gradients (29 atoms, 64 k-points): 22 s on 16 vCPUs (Intel Xeon)."]}}